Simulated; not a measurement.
{"formula": "MnGeF4", "space_group": "Pmn2_1", "property": "band gap", "method": {"name": "HSE06, without phonons or spin–orbit coupling", "program": "dft", "known_error": "We have no test on such salts of divalent manganese, and in our tests on ten ionic halides without moments, to which it gave 4 to 6 eV, HSE06 was 1.1 to 2.6 eV narrower than the measured band gap."}, "notes": ["Whether the gap is direct is judged in the zone of the magnetic cell, which is twice as large as the crystal's primitive cell and folds its bands.", "Excitations within a partly filled d shell can absorb light far below this gap.", "The remaining notes are on the crystal's structure and ground state.", "r²SCAN+U can choose the wrong magnetic order, or give one to a crystal that really has none."], "caution": "The crystal's structure or ground state is in some doubt; see the notes after the results.", "values": {"band_gap_eV": 5.09, "gap_type": "direct", "least_direct_gap_eV": 5.09, "sizes_of_the_largest_moments_within_atomic_spheres_μB": {"Mn": 4.21}}, "structure": {"cell": {"a": 6.591, "b": 3.902, "c": 6.924}, "sites": [["Mn", "2a", 0, 0.0186, 0], ["Ge", "2a", 0, 0.5593, 0.4868], ["F", "2a", 0, 0.5205, 0.1002], ["F", "2a", 0, 0.7882, 0.7256], ["F", "4b", 0.2031, 0.8641, 0.3994]], "relaxed_in": "r²SCAN+U (U = 1.7 eV on Mn)", "starting_structure": "a calculated one from the Alexandria database"}, "ground_state": {"method": "r²SCAN+U", "program": "dft", "energy_above_hull_meV_per_atom": 107, "band_gap_eV": 4.19, "magnetic_order": "antiferromagnetic"}, "notes_on_the_results": {"notes": ["The remaining notes are on the crystal's structure and ground state.", "The crystal's relaxation moved far from the starting structure."]}, "run_times": {"this_property": ["HSE06 single point with band energies (24 atoms, 3×3×3 k-mesh, bands at 5 k-points, spin-polarised): 1.7 min on 16 vCPUs (AMD EPYC)."]}}